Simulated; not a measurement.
{"formula": "Cs5TaS4Br2", "space_group": "Amm2", "property": "relaxed structure and formation energy", "method": {"name": "r²SCAN+rVV10", "program": "dft"}, "notes": ["A learned potential took the relaxation's first steps, and DFT finished it. No distortion of lower symmetry was looked for, except any that an order of spins or orbitals brings, so the crystal may be unstable against one.", "The values with spin–orbit coupling rest on a further run, with no atom moved. All the others leave it out.", "The hull is built from a list of measured and predicted phases of these elements, in the same method. Most of those were relaxed by a learned potential and then loosely by DFT, which in a few left the potential's cell as it was.", "In our tests the cohesive energies of 22 transition metals missed by 0.4 eV per atom on average, and a compound carries its elements' errors in proportion.", "A label such as Cs1 counts that element's sites, in the structure's order.", "The formation energy is relative to bcc Cs, bcc Ta, orthorhombic S₈ and solid Br₂.", "Our list of phases has no other structure of this formula, so none was compared.", "The gap in r²SCAN+rVV10 is typically 20 to 30% too narrow, by our tests."], "values": {"formation_energy_eV_per_atom": -1.643, "energy_above_hull_meV_per_atom": 76, "cohesive_energy_eV_per_atom": 3.94, "band_gap_eV": 3.35, "gap_is_direct": false, "least_direct_gap_eV": 3.42, "density_g_per_cm3": 3.81, "volume_Å3_per_atom": 41.2, "magnetic_order": "none", "formation_energy_with_spin_orbit_eV_per_atom": -1.642, "band_gap_with_spin_orbit_eV": 3.33, "least_direct_gap_with_spin_orbit_eV": 3.4, "dimensions_of_bonding": 3, "is_polar": true, "nearest_neighbours_Å": {"Ta–S": 2.27, "Cs–S": 3.38, "Cs–Br": 3.51}, "neighbours": {"Cs1": "2 S at 3.46 Å and 4 Br (2 at 3.51 and 2 at 3.59 Å)", "Cs2": "4 S at 3.38 to 3.82 Å and 2 Br at 3.55 and 3.61 Å", "Ta": "4 S (2 at 2.27 and 2 at 2.28 Å) [TaS₄ tetrahedron]", "S1": "1 Ta at 2.28 Å and 5 Cs (1 at 3.46, 2 at 3.70 and 2 at 3.82 Å)", "S2": "1 Ta at 2.27 Å and 4 Cs (2 at 3.38 and 2 at 3.53 Å)", "Br": "6 Cs at 3.51 to 3.61 Å"}, "lowest_mixture_of_other_formulas": [{"formula": "Cs3TaS4", "space_group": "Pnma", "share_of_atoms": 0.667, "formation_energy_eV_per_atom": -1.55, "structure_is_from": "the Materials Project"}, {"formula": "CsBr", "space_group": "Pm-3m", "share_of_atoms": 0.333, "formation_energy_eV_per_atom": -2.06, "structure_is_from": "the Materials Project"}], "energy_above_that_mixture_meV_per_atom": 76}, "structure": {"cell": {"a": 10.5, "b": 11.51, "c": 8.182}, "sites": [["Cs", "2a", 0, 0, 0], ["Cs", "8f", 0.2701, 0.1863, 0.4577], ["Ta", "2b", 0.5, 0, 0.9363], ["S", "4c", 0.3214, 0, 0.0956], ["S", "4e", 0.5, 0.1579, 0.7692], ["Br", "4d", 0, 0.2271, 0.7131]], "relaxed_in": "r²SCAN+rVV10", "before_relaxation": {"source": "a calculated one from the Alexandria database", "space_group": "Amm2", "cell": {"a": 10.521, "b": 12.116, "c": 8.408}, "sites": [["Cs", "2a", 0, 0, 0], ["Cs", "8f", 0.2729, 0.1918, 0.4661], ["Ta", "2b", 0.5, 0, 0.947], ["S", "4c", 0.3223, 0, 0.1061], ["S", "4e", 0.5, 0.1515, 0.7836], ["Br", "4d", 0, 0.2289, 0.7215]]}}, "notes_on_the_results": {"notes": ["No moments survive from a start with parallel spins.", "The band gap is indirect, from the zone-boundary point k = (0, 0.5, 0.5) to the zone-boundary point k = (0.5, 1, 0). The least direct gap lies at the zone-boundary point k = (0.5, 1, 0). Here k is in the reciprocal axes of the conventional cell."], "on_the_method": {"known_error": "On compounds with a large volume per atom in our tests, it missed measured formation enthalpies by 0.06 eV per atom and volumes by 1.7% on average. Its competing phases and elements may have used any of our builds. Put on one zero, their energies agreed within 0.13 meV per atom in nine of ten, but about one magnetic run in fifty ended in another state."}}, "run_times": {"relaxation_and_ground_state": ["The learned potential PET-MAD, first guess at the structure, which DFT may not use (12 atoms): 11 s on 4 vCPUs (AMD EPYC).", "r²SCAN+rVV10 single point, 2 runs (12 atoms): 8 s (16 k-points) and 17 s (24 k-points, spin-polarised) on 4 vCPUs (Intel Xeon).", "r²SCAN+rVV10 relaxation, 2 runs (12 atoms): 13 s (24 k-points, 6 steps) and 25 s (96 k-points, 2 steps) on 16 vCPUs (Intel Xeon).", "r²SCAN+rVV10 single point with band energies, 2 runs (12 atoms, 24 k-points): 19 s (bands at 46 k-points) and 69 s (bands at 39 k-points) on 16 vCPUs (Intel Xeon).", "r²SCAN+rVV10 single point with band energies (12 atoms, 24 k-points, bands at 7 k-points): 12 s on 4 vCPUs (Intel Xeon).", "r²SCAN+rVV10+SOC single point with band energies (12 atoms, 16 k-points, bands at 12 k-points): 30 s on 16 vCPUs (Intel Xeon).", "Together these used 45 vCPU-minutes."]}}